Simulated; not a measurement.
{"formula": "CrPO4", "space_group": "Pnma", "property": "orbital make-up of the electronic states", "method": {"name": "r²SCAN+U (U = 1 eV on Cr), with Löwdin's projections of the states", "program": "our DFT code", "known_error": "In our tests on eleven compounds of Cr to Ni, VASP's U, which acts on other orbitals than our DFT code's, gave the d states 1 to 9 points more of the valence edge, in one made the lowest empty state another band's, and moved the d states' centre up by up to 0.4 eV and the anion's p down by up to 0.6 in the five where those were compared, while another choice of orbitals often changes a share by 10 to 60% of itself."}, "notes": ["Our DFT code projects the states on free atoms' orbitals, made orthogonal by Löwdin's method, and our own script averages over energy, so counts and shares are approximate.", "A shell's centre is the mean energy of the middle 80% of its filled states, over all its element's atoms, and its marks are the means around their 10% and 90% points. Its count includes its share of the bonds, so a formally empty shell has one too.", "What a shell has below the lowest energy that is counted, as in the 2s bands of N, O and F, is left out, so its count can be short.", "Energies are from the valence-band top, and states are counted down to −12 eV. A shell may have gaps between its marks, so its centre is a mean and needn't be a level. Weight in a distant band can pull a mark far out, and the centre too.", "The U lowers the filled states of the shell that it acts on and raises the empty ones, so these figures depend on its size.", "The shares of the highest filled and the lowest empty state are means over any states that are degenerate with them. Those within 0.3 eV can differ, since a flatter band nearby can outweigh that state.", "The rest of the states lies in shells that aren't named, such as most elements' outer s, or in no orbital, as between the atoms. Most metals' empty p shells aren't projected on, so their neighbours' counts and shares take in part of that weight.", "The remaining notes are on the crystal's structure and ground state.", "In our tests on oxides, the gap in r²SCAN with a U missed measured ones by 0.5 eV on average, and was about as often too wide as too narrow.", "r²SCAN+U can choose the wrong magnetic order, or give one to a crystal that really has none."], "caution": "The crystal's structure or ground state is in some doubt; see the notes after the results.", "structure": {"cell": {"a": 9.739, "b": 5.619, "c": 4.694}, "sites": [["Cr", "4c", 0.2307, 0.25, 0.0521], ["P", "4c", 0.4127, 0.25, 0.6146], ["O", "4c", 0.0642, 0.25, 0.8202], ["O", "4c", 0.3884, 0.25, 0.2975], ["O", "8d", 0.1646, 0.5388, 0.2685]], "relaxed_in": "r²SCAN+U (U = 1 eV on Cr)", "starting_structure": "a calculated one from the Alexandria database"}, "values": {"filled_shells": {"Cr 3d": {"electrons_per_atom": 4.0, "centre_eV": -2.47, "lower_mark_eV": -6.1, "upper_mark_eV": -0.4}, "P 3p": {"electrons_per_atom": 1.0, "centre_eV": -6.05, "lower_mark_eV": -7.1, "upper_mark_eV": -2.8}, "O 2p": {"electrons_per_atom": 5.0, "centre_eV": -3.89, "lower_mark_eV": -7.2, "upper_mark_eV": -1.3}}, "shares_within_0.3_eV_of_the_valence_band_top_percent": {"O 2p": 53, "Cr 3d": 44, "the rest": 3}, "shares_within_0.3_eV_of_the_conduction_band_bottom_percent": {"Cr 3d": 74, "O 2p": 13, "P 3p": 1, "the rest": 12}, "shares_of_the_highest_filled_state_percent": {"O 2p": 51, "Cr 3d": 46, "the rest": 3}, "shares_of_the_lowest_empty_state_percent": {"Cr 3d": 76, "O 2p": 11, "P 3p": 1, "the rest": 12}, "other_spins_edge_below_the_valence_band_top_eV": 0.88, "other_spins_edge_above_the_conduction_band_bottom_eV": 1.23, "top_and_bottom_have_opposite_spins": false}, "ground_state": {"method": "r²SCAN+U", "program": "our DFT code", "energy_above_hull_meV_per_atom": 28, "magnetic_order": "ferromagnetic", "kind_of_order_is_decided_in_this_method": false}, "notes_on_the_results": {"notes": ["The remaining notes are on the crystal's structure and ground state.", "The crystal lies 28 meV per atom above another structure of this formula, a measured one (COD 1544344) in space group Imma.", "The magnetic order is undecided, since the lowest states are too close to rank with confidence.", "The gap depends on the order: in r²SCAN+U and on the same k-points, another state, with opposed spins and no net moment, has a gap that is 0.15 eV wider."]}, "run_times": {"this_property": ["Our DFT code, r²SCAN+U single point with density of states (24 atoms, 90 k-points, 720-point k-mesh for the density of states, spin-polarised): 45 s on 16 vCPUs (AMD EPYC)."]}}